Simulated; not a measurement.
{"formula": "MgHfPdZn", "space_group": "F-43m", "property": "optical response and colour of a metal", "method": {"name": "r²SCAN", "program": "dft", "known_error": "In our tests on 21 metals, its reflectance near 633 nm missed the measured one by 4 percentage points in the median, but by 19 to 28 in copper, TiN and AuAl₂, and in an earlier test by 38 in VN."}, "notes": ["The spectrum is that of independent particles, without local fields or spin–orbit coupling. The free electrons' damping isn't calculated, but taken as 0.1 eV. The transitions between bands are smeared by 0.1 eV, and their lifetimes, which would smooth peaks and dips, are left out.", "A reflectance is a flat surface's at normal incidence, and the colour is that of its mirror reflection in daylight. They and ε are means over polarisations. The film is free-standing and has that mean ε, and the sunlight is AM1.5G. The sphere is far smaller than the wavelength, and a value for a range is a mean over photon energy. The dip is the lowest clear local minimum from 390 to 750 nm, and its place is only rough.", "The lowest plasmon is taken as the first energy at which ε₁ rises through zero with an ε₂ under 2, or under 5 if that zero is sharp. The strongest peak of energy loss can lie far higher. Over 8 eV ε₁ often grazes zero, so the plasmon can be many eV wide, and another zero could have counted. Its energy hasn't been tested against measurement."], "values": {"unscreened_plasma_energy_of_free_electrons_eV": 4.56, "lowest_plasmon_eV": 13.34, "interband_onset_eV": null, "reflectance_percent": {"450 nm": 40, "550 nm": 40, "633 nm": 49, "650 nm": 53}, "permittivity_at_633_nm": {"ε1": -3.1, "ε2": 9.6}, "dip_in_reflectance": {"wavelength_nm": 420, "reflectance_percent": 36}, "interband_ε2": {"0.5 eV": 45, "0.75 eV": 60, "1 eV": 41, "1.25 eV": 32, "1.5 eV": 16, "2 eV": 9.2, "3 eV": 9.5, "5 eV": 10}, "plasmonic_quality_−ε1/ε2_at_633_nm": 0.32, "colour_CIELAB": {"L*": 71, "a*": 4, "b*": 3, "C*": 5}, "sunlight_absorbed_by_an_opaque_piece_percent": 42, "daylight_through_a_10_nm_film_percent": 41, "absorption_of_a_small_sphere_in_water_um2_per_um3": {"400 to 700 nm": 22, "700 to 1350 nm": 5.8}, "mean_interband_ε2_from_800_to_2500_nm": 41}, "structure": {"cell": {"a": 6.475}, "sites": [["Mg", "4a", 0, 0, 0], ["Hf", "4b", 0.5, 0.5, 0.5], ["Pd", "4c", 0.25, 0.25, 0.25], ["Zn", "4d", 0.75, 0.75, 0.75]], "relaxed_in": "r²SCAN", "starting_structure": "a calculated one from the Alexandria database"}, "ground_state": {"method": "r²SCAN", "program": "dft", "energy_above_hull_meV_per_atom": 31, "magnetic_order": "none"}, "notes_on_the_results": {"notes": ["The mean ε₁ first rises through zero at 2.15 eV, but with an ε₂ of 9.4 that is too damped to count as a plasmon. The lowest zero that is sharp, or has little loss, is the plasmon at 13.34 eV.", "Up to 8 eV, the mean ε₂ of the transitions between bands has local peaks of 63 at 0.7 eV and 11 at 4.8 eV. It is already over 1 at 0.3 eV, the lowest energy that is looked at, so no onset is given. A clear window, in which it stays under 1 just above the plasmon, is looked for only where the plasmon lies under 5 eV.", "Between 0.5 and 5 eV, a small sphere of it in water absorbs with its most prominent peak at 2.04 eV, where its cross-section for each volume is 22 μm² per μm³ and ε is −1.7 + 9.4i. By 5 eV that cross-section has risen further, to 49. The sphere's plasmon needs ε₁ near −3.5 and a small ε₂."]}, "run_times": {"this_property": ["r²SCAN single point with independent-particle optics (4 atoms, 1,024 k-points, 65 bands, k·p interpolation between the k-points): 32 s on 4 vCPUs (AMD EPYC)."]}}